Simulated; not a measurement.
{"material": "amorphous SiO₂/largely crystalline HfO₂ with an oxide layer of 75% P and 25% Ba", "family": "dipole layers between amorphous silica and largely crystalline hafnia", "design": {"dopant": "P", "codopant": "Ba", "share": 25}, "added_cations_1e14_per_cm2": {"Ba": 1.81, "P": 5.44}, "method": "Learned potentials made this structure. NEP89 quenched the two films, and PET-MAD relaxed them, and then, with every mass set to 25 u, melted the middle of the stack at 5000 K, held it at 3200 K for 4.5 ps, cooled it to 1400 K in 9 ps and then to 100 K, and relaxed it. r²SCAN at 500 eV (PAW, Γ point, dipole correction) then relaxed it for up to 12 steps, towards 0.12 eV/Å. Atoms tagged 0 stayed where the potentials put them, and those tagged 2 moved as one body. The undoped stacks' and crystalline oxides' values were calculated beforehand in the DFT code, with the same PAW files. A threshold shift is the vacuum step of a blank, which is the same stack with a layer of HfO₂, less this stack's. In trials with P alone, no chain of bonds joined the silica to the hafnia in 3 of 16 cells. The shift of such a cell is that of two separate faces with the oxide between them, and not of a bonded gate stack.", "check_against_measurements": "This method missed its check: for six elements, differences between mean shifts were 0.32 V off, where 0.25 was allowed and predicting no change gives 0.44. That supports a large change's direction, and not its size. The other quantities are unchecked. No measured shift was compared for Ba. No measured shift was compared for P.", "limits": "There is no silicon channel, gate metal or fixed charge, and the layer was put at the interface by hand. The potentials have no explicit long-range electrostatics. PET-MAD's energies favour large dipoles more than r²SCAN's do, so it probably exaggerates differences between layers. The slab's free faces can set its gap. The melt's height is fixed by an assumed volume for each oxide, which the added thickness mostly repeats.", "note": "This is one small glass. Its step scatters from glass to glass by 0.6 to 1.2 V, depending on the layer, so only the mean of many is a prediction. A state's shares are as the DFT code divides it among the atoms, and another division would give other shares.", "zero_of_the_shifts": "The blank only adds HfO₂ to HfO₂, which should shift nothing, yet its vacuum step lies 0.26 ± 0.05 V from that of the stack with no layer, for an unknown cause. So the zero of these shifts is unsure by about that much, and those from the blank were mostly more negative than the measured ones.", "threshold_shift_of_all_cells_V": {"mean": -0.817, "standard_error": 0.097, "cells": 127, "mean_from_the_stack_with_no_layer": -0.553}, "r2SCAN": {"vacuum_step_hafnia_less_silica_eV": -2.423, "slab_gap_eV": 2.6, "highest_filled_state_shares": {"O": 0.91, "Si": 0.05, "Hf": 0.0, "P": 0.0, "Ba": 0.04}, "lowest_empty_state_shares": {"O": 0.4, "Si": 0.0, "Hf": 0.6, "P": 0.0, "Ba": 0.0}, "threshold_shift_V": 1.457, "largest_force_left_eV_per_angstrom": 0.1, "dopants": {"Ba": {"effective_coordination_number": 4.65, "oxygen_bond_angstrom": 2.676, "share_of_its_oxygens_on_Si": 0.2, "share_of_its_oxygens_on_Hf": 0.4}, "P": {"effective_coordination_number": 3.85, "oxygen_bond_angstrom": 1.537, "share_of_its_oxygens_on_Si": 0.17, "share_of_its_oxygens_on_Hf": 0.57}}, "Si_O_Si_bridges": 45, "oxygens_on_one_Si": 6, "O_O_bonds": 0}, "HSE06_on_that_structure": {"vacuum_step_hafnia_less_silica_eV": -2.598, "slab_gap_eV": 3.627}, "structure_from_the_learned_potentials": {"cell_angstrom": [10.5, 10.5, 30.0], "elements": "O Si Si Si O O O Si O O O O O O O Si O O Si Si O O Si O O Si O O Si O Si O Si O Si O O O Si O O O O O Si Si O O O Si O O O O Si O O Si O O O O O Si O Si O Si Si Si O O O O Hf O O O Hf Hf O Hf O Hf Hf O O Hf O O O O Hf O O O O Hf Hf O O O Hf O O Hf O O O O Hf O Hf Hf O O Hf Hf Hf O O O O O O O O O Hf O O Hf Hf Hf Hf O O O O Hf O O O O O P O O Ba O O O O O P P O O O Ba O O O P O O P O P", "tags": "0001010110010101001110110111000101111000000100001001010101111010110001011212121111122222121211121222222211212221121212112122121111212212112221111111111111111111111111111", "positions_angstrom": [[7.743, 0.365, 5.482], [9.655, 6.299, 8.101], [7.18, 1.645, 6.357], [8.713, 6.276, 11.033], [1.966, 5.513, 5.684], [2.796, 4.044, 9.605], [10.245, 7.582, 7.316], [2.23, 9.168, 10.242], [1.985, 0.192, 10.775], [6.762, 8.245, 5.288], [7.498, 1.3, 7.935], [9.918, 0.68, 10.786], [8.402, 5.485, 7.45], [5.615, 9.564, 12.078], [0.429, 5.288, 8.023], [9.513, 0.446, 12.371], [3.124, 0.401, 6.709], [3.268, 7.054, 7.447], [0.014, 8.096, 12.146], [2.305, 3.532, 11.041], [7.182, 5.861, 10.916], [9.973, 4.476, 5.731], [5.583, 5.796, 11.032], [5.074, 6.891, 12.088], [5.882, 6.712, 7.275], [0.397, 5.173, 12.703], [8.969, 7.674, 11.817], [7.176, 10.132, 10.04], [1.796, 0.036, 7.578], [5.55, 1.588, 6.158], [4.544, 6.226, 8.033], [0.97, 8.301, 10.827], [3.195, 3.532, 8.125], [9.258, 6.657, 9.574], [0.361, 2.555, 14.367], [9.877, 1.638, 13.402], [0.121, 4.143, 13.947], [1.057, 1.199, 8.473], [6.973, 10.341, 8.484], [4.412, 6.795, 5.148], [4.245, 4.676, 7.651], [9.366, 8.758, 5.296], [4.045, 2.17, 8.234], [5.381, 4.176, 11.464], [7.913, 9.271, 5.877], [8.308, 4.665, 6.053], [7.144, 5.593, 5.249], [2.264, 9.379, 8.624], [1.83, 2.036, 14.367], [2.872, 6.86, 5.869], [5.365, 10.351, 8.126], [4.872, 6.174, 9.622], [7.734, 9.245, 7.526], [3.643, 8.569, 10.674], [6.051, 6.814, 5.663], [1.027, 2.606, 10.771], [7.751, 3.126, 6.027], [6.587, 0.163, 11.459], [10.328, 9.576, 12.856], [5.508, 4.335, 15.263], [0.579, 6.779, 12.932], [1.903, 3.441, 7.113], [9.594, 5.083, 11.704], [0.908, 4.65, 6.59], [1.804, 4.716, 11.993], [4.411, 8.414, 12.131], [0.64, 10.018, 6.607], [0.274, 8.526, 6.116], [4.538, 0.976, 7.276], [0.84, 1.15, 10.132], [1.712, 7.989, 5.478], [7.882, 0.363, 12.415], [5.46, 2.595, 19.238], [2.14, 5.873, 23.03], [9.938, 2.464, 20.633], [10.113, 2.378, 22.824], [5.32, 6.505, 16.674], [2.14, 9.374, 23.033], [2.127, 0.58, 19.431], [4.715, 6.053, 20.724], [9.171, 9.248, 16.229], [10.199, 5.764, 20.715], [7.17, 0.568, 18.64], [3.606, 9.372, 24.431], [6.27, 0.63, 23.329], [7.386, 2.381, 23.031], [4.858, 5.879, 22.847], [6.27, 7.627, 23.329], [0.928, 9.373, 19.378], [4.901, 0.626, 24.803], [2.636, 2.537, 19.361], [7.716, 4.13, 24.847], [9.958, 9.157, 20.659], [6.303, 5.905, 19.437], [0.622, 3.981, 21.211], [7.383, 9.379, 23.034], [1.811, 5.794, 16.78], [3.606, 2.372, 24.431], [8.863, 2.378, 24.411], [10.155, 7.628, 24.778], [7.715, 0.63, 24.846], [10.111, 5.877, 22.824], [3.605, 5.873, 24.428], [4.858, 9.378, 22.848], [3.506, 7.779, 21.088], [4.476, 8.267, 17.38], [2.458, 7.622, 24.847], [0.751, 0.843, 21.02], [2.458, 4.123, 24.847], [4.901, 7.624, 24.804], [1.026, 0.623, 23.312], [5.884, 4.184, 21.221], [2.154, 7.718, 19.562], [1.026, 4.123, 23.309], [3.423, 9.452, 19.062], [2.458, 0.622, 24.852], [4.24, 2.678, 20.718], [8.863, 5.877, 24.411], [2.568, 4.592, 18.47], [10.104, 2.086, 18.608], [10.156, 4.124, 24.78], [8.846, 7.384, 20.719], [10.154, 0.627, 24.779], [4.901, 4.126, 24.805], [5.769, 8.758, 18.921], [4.859, 2.38, 22.848], [6.257, 0.456, 21.053], [3.408, 4.543, 20.506], [4.73, 9.391, 20.678], [3.692, 6.529, 18.909], [2.141, 2.371, 23.033], [7.317, 7.593, 19.38], [1.025, 7.624, 23.309], [8.862, 9.377, 24.411], [6.915, 3.975, 19.374], [7.385, 5.878, 23.032], [0.813, 7.618, 21.215], [8.889, 4.466, 19.959], [7.716, 7.627, 24.846], [6.27, 4.128, 23.33], [10.111, 9.377, 22.824], [10.202, 2.211, 15.971], [3.625, 0.664, 20.879], [6.1, 7.762, 21.214], [5.369, 2.402, 13.398], [0.501, 2.185, 17.318], [10.482, 7.402, 17.503], [6.696, 4.383, 17.411], [2.179, 10.065, 14.85], [1.163, 5.901, 19.372], [8.02, 7.236, 17.472], [8.691, 0.243, 20.735], [7.842, 2.327, 20.351], [5.813, 1.639, 11.11], [5.051, 2.726, 11.993], [1.304, 7.188, 16.554], [8.952, 8.954, 18.783], [4.225, 4.343, 17.411], [1.01, 7.724, 15.225], [5.909, 1.674, 15.836], [2.336, 8.129, 17.314], [3.458, 8.671, 13.332], [3.526, 2.613, 11.672], [5.44, 4.952, 16.61], [1.437, 0.961, 17.429], [1.223, 3.505, 17.403], [7.415, 0.842, 20.06], [4.643, 9.758, 16.267], [9.148, 8.299, 17.339]]}, "structure_after_r2SCAN": {"cell_angstrom": [10.5, 10.5, 30.0], "elements": "O Si Si Si O O O Si O O O O O O O Si O O Si Si O O Si O O Si O O Si O Si O Si O Si O O O Si O O O O O Si Si O O O Si O O O O Si O O Si O O O O O Si O Si O Si Si Si O O O O Hf O O O Hf Hf O Hf O Hf Hf O O Hf O O O O Hf O O O O Hf Hf O O O Hf O O Hf O O O O Hf O Hf Hf O O Hf Hf Hf O O O O O O O O O Hf O O Hf Hf Hf Hf O O O O Hf O O O O O P O O Ba O O O O O P P O O O Ba O O O P O O P O P", "tags": "0001010110010101001110110111000101111000000100001001010101111010110001011212121111122222121211121222222211212221121212112122121111212212112221111111111111111111111111111", "positions_angstrom": [[7.743, 0.365, 5.482], [9.655, 6.299, 8.101], [7.18, 1.645, 6.357], [8.692, 6.463, 10.952], [1.966, 5.513, 5.684], [2.8, 4.084, 9.59], [10.245, 7.582, 7.316], [2.217, 9.235, 10.248], [1.981, 0.272, 10.781], [6.762, 8.245, 5.288], [7.498, 1.3, 7.935], [9.889, 0.822, 10.74], [8.402, 5.485, 7.45], [5.621, 9.674, 12.073], [0.429, 5.288, 8.023], [9.494, 0.632, 12.332], [3.124, 0.401, 6.709], [3.268, 7.054, 7.447], [-0.034, 8.28, 12.133], [2.29, 3.64, 11.036], [7.188, 5.962, 10.869], [9.973, 4.476, 5.731], [5.596, 5.901, 11.004], [5.122, 6.98, 12.08], [5.882, 6.712, 7.275], [0.392, 5.413, 12.573], [8.931, 7.836, 11.781], [7.165, 10.217, 10.053], [1.796, 0.036, 7.578], [5.55, 1.588, 6.158], [4.544, 6.226, 8.033], [0.926, 8.415, 10.812], [3.195, 3.532, 8.125], [9.191, 6.851, 9.489], [0.322, 2.925, 14.184], [9.927, 1.843, 13.324], [-0.06, 4.46, 13.799], [1.057, 1.199, 8.473], [6.973, 10.341, 8.484], [4.412, 6.795, 5.148], [4.245, 4.676, 7.651], [9.366, 8.758, 5.296], [4.045, 2.17, 8.234], [5.378, 4.286, 11.406], [7.913, 9.271, 5.877], [8.308, 4.665, 6.053], [7.144, 5.593, 5.249], [2.264, 9.379, 8.624], [1.845, 2.63, 14.137], [2.872, 6.86, 5.869], [5.365, 10.351, 8.126], [4.841, 6.251, 9.62], [7.734, 9.245, 7.526], [3.603, 8.655, 10.774], [6.051, 6.814, 5.663], [1.037, 2.684, 10.77], [7.751, 3.126, 6.027], [6.586, 0.278, 11.463], [10.291, 9.769, 12.791], [5.562, 5.285, 14.899], [0.549, 6.984, 12.943], [1.903, 3.441, 7.113], [9.666, 5.298, 11.504], [0.908, 4.65, 6.59], [1.8, 4.883, 11.924], [4.459, 8.484, 12.18], [0.64, 10.018, 6.607], [0.274, 8.526, 6.116], [4.538, 0.976, 7.276], [0.836, 1.231, 10.117], [1.712, 7.989, 5.478], [7.875, 0.546, 12.402], [5.573, 3.639, 18.88], [2.2, 6.941, 22.692], [10.052, 3.48, 20.326], [10.173, 3.446, 22.485], [5.4, 7.483, 16.296], [2.2, 10.441, 22.695], [2.198, 1.618, 19.132], [4.791, 7.096, 20.368], [9.264, 10.264, 15.892], [10.274, 6.809, 20.361], [7.256, 1.599, 18.323], [3.666, 10.44, 24.092], [6.33, 1.697, 22.99], [7.446, 3.448, 22.693], [4.918, 6.946, 22.508], [6.33, 8.695, 22.991], [1.001, 10.423, 19.049], [4.961, 1.694, 24.465], [2.744, 3.585, 19.037], [7.776, 5.197, 24.509], [10.037, 10.205, 20.317], [6.403, 6.96, 19.096], [0.692, 5.032, 20.885], [7.443, 10.447, 22.695], [1.826, 6.768, 16.49], [3.666, 3.44, 24.092], [8.923, 3.445, 24.073], [10.215, 8.696, 24.44], [7.775, 1.698, 24.508], [10.171, 6.944, 22.485], [3.665, 6.94, 24.09], [4.918, 10.446, 22.509], [3.585, 8.817, 20.738], [4.542, 9.216, 17.021], [2.518, 8.69, 24.509], [0.838, 1.862, 20.767], [2.518, 5.19, 24.508], [4.961, 8.692, 24.466], [1.086, 1.69, 22.973], [5.983, 5.237, 20.871], [2.224, 8.755, 19.207], [1.086, 5.19, 22.97], [3.482, 10.478, 18.731], [2.518, 1.69, 24.513], [4.35, 3.723, 20.362], [8.923, 6.944, 24.073], [2.624, 5.587, 18.095], [10.473, 2.888, 18.402], [10.216, 5.192, 24.441], [8.925, 8.43, 20.382], [10.213, 1.695, 24.441], [4.961, 5.194, 24.466], [5.826, 9.78, 18.567], [4.919, 3.447, 22.509], [6.334, 1.546, 20.719], [3.505, 5.582, 20.165], [4.798, 10.428, 20.32], [3.779, 7.557, 18.564], [2.201, 3.439, 22.694], [7.392, 8.661, 19.041], [1.085, 8.691, 22.97], [8.922, 10.445, 24.073], [7.024, 5.046, 19.011], [7.445, 6.946, 22.694], [0.89, 8.669, 20.871], [9.007, 5.506, 19.547], [7.776, 8.695, 24.507], [6.33, 5.196, 22.991], [10.171, 10.445, 22.485], [10.276, 2.806, 15.829], [3.723, 1.712, 20.538], [6.185, 8.832, 20.874], [5.329, 2.685, 13.429], [0.735, 3.021, 17.014], [10.554, 8.429, 17.219], [6.754, 5.397, 17.057], [2.494, 10.731, 14.264], [1.266, 6.911, 19.064], [8.087, 8.281, 17.143], [8.761, 1.293, 20.431], [7.962, 3.385, 19.979], [5.789, 1.752, 11.176], [5.04, 2.881, 11.993], [1.341, 8.166, 16.234], [9.032, 10.008, 18.447], [4.288, 5.341, 17.047], [1.013, 8.651, 14.9], [5.72, 2.65, 15.947], [2.404, 9.099, 16.957], [3.617, 8.714, 13.469], [3.514, 2.732, 11.692], [5.504, 5.939, 16.221], [1.794, 1.908, 17.095], [1.312, 4.414, 16.993], [7.505, 1.902, 19.735], [4.687, 10.723, 15.947], [9.226, 9.331, 17.006]]}, "run_times": ["melt and quench of 2 cells with the learned potential PET-MAD, 64 runs (169 atoms): 2,009 to 7,471 s each on 4 vCPUs (AMD EPYC, Intel Xeon).", "r²SCAN relaxation, 128 runs (169 atoms): 152 to 1,384 s each on 16 vCPUs (AMD EPYC, Intel Xeon).", "HSE06 single point, 4 runs (169 atoms): 619 to 763 s each on 16 vCPUs (AMD EPYC)."]}